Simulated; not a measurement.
{"formula": "Fe2NiCu", "space_group": "Pmmm", "property": "magnetocrystalline anisotropy and orbital moments", "method": {"name": "r²SCAN with spin–orbit coupling, in the projected form, by second variation, summed by tetrahedra", "program": "dft", "known_error": "On 20 ferromagnetic metals in our tests, given their measured structures and orders, it had the measured easy direction for 16 and the anisotropy constant within a factor of two for 10, but another order can reverse its sign. r²SCAN has no unique form for spins that can tilt. On 60 random magnets with small cells, in the DFT code but with smearing, older PAW data and coarser k-meshes, the spin–orbit part in its multicollinear form, which we trust less, differed from the projected form's by a median of 21%, and had the other sign for 6. In the projected form, second variation came within 10% of self-consistent runs for 56 of the 58 of those that had both."}, "notes": ["The anisotropy field is 2K/M, the magnetic hardness is √(K/μ₀M²), and the bound on the energy product is for a coercivity as large as that field.", "The anisotropy is for 0 K, and includes the dipolar energy. We haven't tested the orbital moments against measurements.", "The remaining notes are on the crystal's structure and ground state.", "r²SCAN puts the magnetic metals Cr, Fe and Co too low in energy beside many of their compounds, so one that has been made can seem unstable, most of all where that element is among its competing phases.", "r²SCAN can give a metal moments that are too large, or that the real one lacks, and can choose the wrong order."], "structure": {"cell": {"a": 2.512, "b": 3.655, "c": 4.985}, "sites": [["Fe", "2q", 0, 0, 0.2445], ["Ni", "1f", 0.5, 0.5, 0], ["Cu", "1h", 0.5, 0.5, 0.5]], "relaxed_in": "r²SCAN", "starting_structure": "a calculated one from the Alexandria database"}, "values": {"anisotropy_constant_MJ_per_m3": 0.88, "anisotropy_energy_meV_per_magnetic_atom": 0.084, "easy_axis": "b", "hard_axis": "c", "direction_is_clear_of_the_k_point_error": true, "anisotropy_field_T": 1.4, "magnetic_hardness_parameter": 0.64, "bound_on_the_energy_product_kJ_per_m3": 529, "spin_magnetisation_T": 1.63, "orbital_moments_μB": {"spins along b": {"Fe": 0.055, "Ni": 0.052, "Cu": 0.009}, "spins along a": {"Fe": 0.049, "Ni": 0.053, "Cu": 0.011}}}, "ground_state": {"method": "r²SCAN", "program": "dft", "energy_above_hull_meV_per_atom": 70, "magnetic_order": "ferromagnetic"}, "notes_on_the_results": {"notes": ["Spin–orbit coupling is added to the collinear state by second variation. In r²SCAN the spin moments within atomic spheres are Fe 2.92, Ni 0.79, Cu 0.09 μB. The magnetic atoms are taken to be those of Fe and Ni.", "The easiest direction is b. Spins along a cost 0.084 meV per magnetic atom more, and along c, the hardest, 0.107. The barrier between the first two is K = 0.88 MJ/m³, to within about 0.02 from the k-points and how they are summed.", "In meV per magnetic atom, the energy along a less that along b is made of +0.115 from spin–orbit coupling in second variation with smearing, +0.001 from removing the smearing and −0.033 from the dipolar fields between the atoms (without a sample's shape). Half the change in each element's spin–orbit energy is Fe +0.137, Ni −0.027, Cu +0.004. That splits what two elements cause together equally between them, and would add up to the first part if second order were exact.", "Orbital moments are means over a site's atoms, projected on orthogonalised (Löwdin) atomic orbitals, in second variation, and positive where parallel to the atom's spin.", "The dipolar part is summed over the spin density of the run without spin–orbit coupling. It leaves out each atom's field on itself, taking an atom to be all the points that lie nearest to it. With touching spheres as the atoms, it would be −0.031 meV per magnetic atom, in place of −0.033.", "In its projected form, r²SCAN sees the spin density only along the direction that is being tested, so a tilt of the spins away from that direction has no exchange field.", "The finest k-mesh has 6,912 points. The directions' energies are summed on it by tetrahedra, which have no smearing but converge more slowly with the k-mesh. The density, the spin and orbital moments and the elements' shares have a Gaussian smearing of 0.1 eV. The PAW data and the cutoff, of 561 eV, are the defaults of the DFT code."]}, "run_times": {"this_property": ["r²SCAN single point (4 atoms, 864 k-points, spin-polarised): 40 s on 4 vCPUs (Intel Xeon).", "NumPy and SciPy, dipolar sum over the spin density: 7 s on 4 vCPUs (Intel Xeon).", "r²SCAN single point with force-theorem magnetic anisotropy, continued from the converged state (4 atoms, 864 k-points, 6,912-point k-mesh for the non-self-consistent bands, spin-polarised): 3.6 min on 4 vCPUs (Intel Xeon).", "Together these used 17 vCPU-minutes."]}}